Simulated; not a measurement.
{"formula": "NiTi2O5", "space_group": "Cmcm", "property": "band gap and magnetic moments under pressure", "method": {"name": "r²SCAN+U (U = 2.4 eV on Ni and 1.4 eV on Ti), from cells of slightly less and more volume with the shape and atoms relaxed, at 0 K", "program": "dft", "known_error": "In our tests of r²SCAN on nine mostly stiff crystals without moments, the gap's dE/d ln V was on average 1.0 eV from the measured one and its dE/dP 7 meV per GPa, though a soft crystal's error per GPa can be many times that, and those tests say nothing of a magnet's slopes."}, "notes": ["The remaining notes are on the crystal's structure and ground state.", "In our tests on oxides of divalent Mn or Ni, the gap in r²SCAN with a U was mostly too narrow, by up to 1.8 eV.", "r²SCAN+U can choose the wrong magnetic order, or give one to a crystal that really has none."], "caution": "Some of these results are doubtful; see the notes after them.", "values": {"gap_slope_with_pressure_meV_per_GPa": -0.3, "gap_slope_with_log_volume_eV": 0.06, "least_direct_gap_slope_with_log_volume_eV": 0.06, "log_moment_slope_with_log_volume": -0.01, "hydrostatic_bulk_modulus_GPa": 183}, "structure": {"cell": {"a": 3.788, "b": 9.613, "c": 9.963}, "sites": [["Ni", "4c", 0, 0.1941, 0.25], ["Ti", "8f", 0, 0.1354, 0.5678], ["O", "4c", 0, 0.7758, 0.25], ["O", "8f", 0, 0.0467, 0.1128], ["O", "8f", 0, 0.3153, 0.0624]], "relaxed_in": "r²SCAN+U (U = 2.4 eV on Ni and 1.4 eV on Ti)", "starting_structure": "a calculated one from the Open Quantum Materials Database"}, "ground_state": {"method": "r²SCAN+U", "program": "dft", "energy_above_hull_meV_per_atom": 34, "band_gap_eV": 2.52, "magnetic_order": "antiferromagnetic"}, "notes_on_the_results": {"notes": ["With 2% less and more volume (steps of 0.02 in ln V), and the shape and atoms relaxed, in the same magnetic order, the pressure changes by +3.81 and −3.53 GPa, which is a bulk modulus of 183 GPa. Each 1% of volume changes a by 0.22%, b by 0.36% and c by 0.42%.", "The r²SCAN+U gap changes by +1 meV when squeezed and by +3 meV when stretched, so dE/d ln V is 0.06 eV and dE/dP is −0.3 meV per GPa. The two sides differ, so that slope is rough.", "The gap stays direct, so the least direct gap has nearly the same slope.", "The integral of the spin density's size, which is 0.26 μB per atom, changes by +0.01% when squeezed and by −0.02% when stretched, so d ln m/d ln V is −0.01.", "A slope of under 1 eV in the volume is within the method's error, so even its sign is unsure."]}, "run_times": {"this_property": ["r²SCAN+U relaxation in a fixed cell, 6 runs (16 atoms, 240 k-points, spin-polarised): from 20 s (2 steps) to 67 s (5 steps) on 16 vCPUs, summing to 4.4 min.", "r²SCAN+U single point with band energies, 3 runs (16 atoms, 240 k-points, bands at 44 k-points, spin-polarised): 14 to 22 s each on 16 vCPUs, summing to 55 s.", "Together these used 85 vCPU-minutes."]}}